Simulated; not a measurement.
{"formula": "VFeRh2", "space_group": "I4/mmm", "property": "magnetocrystalline anisotropy and orbital moments", "method": {"name": "r²SCAN with spin–orbit coupling, in the projected form, by second variation, summed by tetrahedra", "program": "dft", "known_error": "On 20 ferromagnetic metals in our tests, given their measured structures and orders, it had the measured easy direction for 16 and the anisotropy constant within a factor of two for 10, but another order can reverse its sign. r²SCAN has no unique form for spins that can tilt. On 60 random magnets with small cells, in the DFT code but with smearing, older PAW data and coarser k-meshes, the spin–orbit part in its multicollinear form, which we trust less, differed from the projected form's by a median of 21%, and had the other sign for 6. In the projected form, second variation came within 10% of self-consistent runs for 56 of the 58 of those that had both."}, "notes": ["In the calculated order, spins are opposed in all of the Fe–V pairs at 2.74 Å and in none at 3.52 Å. The real crystal's pattern can be another.", "The anisotropy is for 0 K, and includes the dipolar energy. We haven't tested the orbital moments against measurements.", "The remaining notes are on the crystal's structure and ground state.", "r²SCAN puts the magnetic metals Cr, Fe and Co too low in energy beside many of their compounds, so one that has been made can seem unstable, most of all where that element is among its competing phases.", "r²SCAN can give a metal moments that are too large, or that the real one lacks, and can choose the wrong order."], "values": {"anisotropy_constant_MJ_per_m3": -0.46, "anisotropy_energy_meV_per_magnetic_atom": -0.077, "easy_plane_at_right_angles_to": "c", "direction_is_clear_of_the_k_point_error": true, "orbital_moments_μB": {"spins along c": {"V": -0.009, "Fe": 0.055}, "spins along a": {"V": -0.007, "Fe": 0.05}}}, "structure": {"cell": {"a": 3.881, "c": 7.046}, "sites": [["V", "2a", 0, 0, 0], ["Fe", "2b", 0, 0, 0.5], ["Rh", "4d", 0, 0.5, 0.25]], "relaxed_in": "r²SCAN", "starting_structure": "a calculated one from the Alexandria database"}, "ground_state": {"method": "r²SCAN", "program": "dft", "energy_above_hull_meV_per_atom": 21, "magnetic_order": "antiferromagnetic"}, "notes_on_the_results": {"notes": ["Spin–orbit coupling is added to the collinear state by second variation. In r²SCAN the spin moments within atomic spheres are V ±1.10, Fe ±3.19 μB. The magnetic atoms are taken to be those of V and Fe.", "The spins lie in the plane at right angles to c. Along c they cost 0.077 meV per magnetic atom more, so K = −0.46 MJ/m³, to within about 0.06 from the k-points and how they are summed.", "In meV per magnetic atom, the energy along a less that along c is made of −0.073 from spin–orbit coupling in second variation with smearing, −0.021 from removing the smearing and +0.018 from the dipolar fields between the atoms (without a sample's shape). Half the change in each element's spin–orbit energy is V +0.024, Fe +0.023, Rh −0.111. That splits what two elements cause together equally between them, and would add up to the first part if second order were exact.", "Orbital moments are means over a site's atoms, projected on orthogonalised (Löwdin) atomic orbitals, in second variation, and positive where parallel to the atom's spin.", "The dipolar part is summed over the spin density of the run without spin–orbit coupling. It leaves out each atom's field on itself, taking an atom to be all the points that lie nearest to it.", "In its projected form, r²SCAN sees the spin density only along the direction that is being tested, so a tilt of the spins away from that direction has no exchange field.", "The finest k-mesh has 11,664 points. The directions' energies are summed on it by tetrahedra, which have no smearing but converge more slowly with the k-mesh. The density, the spin and orbital moments and the elements' shares have a Gaussian smearing of 0.1 eV. The PAW data and the cutoff, of 561 eV, are the defaults of the DFT code."]}, "run_times": {"this_property": ["r²SCAN single point (8 atoms, 432 k-points, spin-polarised): 61 s on 4 vCPUs (Intel Xeon).", "NumPy and SciPy, dipolar sum over the spin density: 9 s on 4 vCPUs (Intel Xeon).", "r²SCAN single point with force-theorem magnetic anisotropy, continued from the converged state, 2 runs (8 atoms, 432 k-points, spin-polarised): 8.6 min (3,456-point k-mesh for the non-self-consistent bands) and 17 min (11,664-point k-mesh for the non-self-consistent bands) on 4 vCPUs (Intel Xeon).", "Together these used 1.8 vCPU-hours."]}}